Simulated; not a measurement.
{"formula": "Y4Zr3O12", "space_group": "P-1", "property": "surface energy and band edges", "of": {"face": "(0 1 -1)", "termination": "2 O, with O at 0.11 Å beneath it as cut"}, "method": {"name": "r²SCAN on a slab, with HSE06 for the band edges that are marked so", "program": "dft", "known_error": "In our tests on ten faces, ionisation energies were on average 0.4 eV off in HSE06 and 0.8 in r²SCAN, and up to 1.1 and 1.7 too low (MgO), and seven faces' affinities 0.3 and 0.4 eV off on average, and up to 0.9 and 1.2; the surface energy is untested."}, "notes": ["The band edges are the crystal's own, and leave out the face's states in the gap.", "The cut breaks 7.3 Y–O (2.20 to 2.58 Å) and 7.3 Zr–O (2.09 to 2.23 Å) bonds per nm², for the two new faces together.", "The slab is bare and stoichiometric. A learned potential (PET-OMat) chose its cut and starting positions, from which r²SCAN relaxed it, with its middle held. A reconstruction may have been missed.", "The remaining notes are on the crystal's structure and ground state.", "The gap in r²SCAN is typically 20 to 30% too narrow, by our tests."], "caution": "The crystal's structure or ground state is in some doubt; see the notes after the results.", "values": {"surface_energy_J_per_m2": 1.05, "ionisation_energy_eV": 6.73, "electron_affinity_eV": 1.98, "ionisation_energy_hse06_eV": 7.47, "electron_affinity_hse06_eV": 1.6, "gap_at_face_eV": 4.18, "filled_surface_states_above_valence_top_eV": 0.58, "tensile_surface_stress_averaged_over_directions_N_per_m": 2.4, "outer_atoms_move_out_from_slab_middle_A": {"O": -0.05}}, "structure": {"cell": {"a": 6.362, "b": 6.443, "c": 12.768, "alpha": 99.29, "beta": 99.25, "gamma": 99.33}, "sites": [["Y", "2i", 0.1129, 0.134, 0.4015], ["Y", "2i", 0.1914, 0.3898, 0.6819], ["Y", "2i", 0.2034, 0.3897, 0.1813], ["Y", "2i", 0.3584, 0.6948, 0.9479], ["Zr", "2i", 0.1079, 0.1434, 0.9056], ["Zr", "2i", 0.3528, 0.6733, 0.4471], ["Zr", "2i", 0.4913, 0.9933, 0.7469], ["O", "2i", 0.0648, 0.8321, 0.9621], ["O", "2i", 0.0717, 0.4146, 0.8423], ["O", "2i", 0.0899, 0.8187, 0.4614], ["O", "2i", 0.0931, 0.4333, 0.3423], ["O", "2i", 0.1804, 0.0562, 0.7158], ["O", "2i", 0.1839, 0.0353, 0.2048], ["O", "2i", 0.3144, 0.4046, 0.029], ["O", "2i", 0.3275, 0.4231, 0.5336], ["O", "2i", 0.4224, 0.0758, 0.9056], ["O", "2i", 0.426, 0.6966, 0.2934], ["O", "2i", 0.4278, 0.6833, 0.7787], ["O", "2i", 0.4717, 0.1112, 0.4107]], "relaxed_in": "r²SCAN", "starting_structure": "a calculated one from the Materials Project", "slab": {"atoms": 114, "thickness_A": 18.2, "surface_cell": {"a": 6.36, "b": 13.34, "gamma": 76.6}}}, "ground_state": {"method": "r²SCAN", "program": "dft", "energy_above_hull_meV_per_atom": 7, "magnetic_order": "none"}, "notes_on_the_results": {"notes": ["Another cut of this face gives 1.05 J/m².", "The remaining notes are on the crystal's structure and ground state.", "The crystal lies 7 meV per atom above another structure of this formula, one from the Materials Project in space group P-1 too but with its atoms arranged differently."]}, "run_times": {"this_property": ["The learned potential PET-OMat, first guess at the structure, which DFT may not use (38 atoms): 18 s on 4 vCPUs (AMD EPYC).", "The learned potential PET-OMat, screening and relaxations of candidate slabs, 4 runs: from 2.1 min (at most 128 atoms, 1 face) to 9.9 min (at most 128 atoms, 12 faces) on 16 vCPUs (AMD EPYC), summing to 20 min.", "r²SCAN relaxation in a fixed cell, 8 runs (cell with vacuum): from 25 s (38 atoms, 9 k-points, 7 steps) to 2.0 min (228 atoms, 2 k-points, 6 steps) on 16 vCPUs (AMD EPYC), summing to 7.5 min.", "r²SCAN single point, 14 runs: from 10 s (38 atoms, 48 k-points) to 3.5 min (228 atoms, 6 k-points, cell with vacuum) on 16 vCPUs (AMD EPYC), summing to 11 min.", "r²SCAN single point (38 atoms, 4 k-points, cell with vacuum): 18 s on 4 vCPUs (AMD EPYC).", "r²SCAN single point with band energies, 5 runs: from 10 s (38 atoms, 18 k-points, bands at 1 k-point) to 7.1 min (228 atoms, 6 k-points, bands at 14 k-points, cell with vacuum) on 16 vCPUs (AMD EPYC), summing to 12 min.", "r²SCAN single point with band energies (38 atoms, 12 k-points, bands at 1 k-point): 36 s on 4 vCPUs (AMD EPYC).", "HSE06 single point with band energies (38 atoms, 12 k-points, bands at 5 k-points): 37 s on 16 vCPUs (AMD EPYC).", "HSE06 single point, 4 runs (cell with vacuum): from 33 s (38 atoms, 4 k-points) to 5.5 min (152 atoms, 2 k-points) on 16 vCPUs (AMD EPYC), summing to 8.1 min.", "Together these used 16 vCPU-hours.", "These runs were for 4 cuts of its faces together."]}}